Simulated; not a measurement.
{"formula": "Ti3WN4", "space_group": "Pm-3m", "property": "phonon-limited electrical resistivity", "method": {"name": "An attempt at harmonic phonons and their coupling to the electrons by linear response in r²SCAN, without spin–orbit coupling", "program": "dft", "known_error": "In our tests, several metals that have been made had an imaginary phonon in PBEsol, and of the 48 that didn't, three had one in r²SCAN."}, "structure": {"cell": {"a": 4.253}, "sites": [["Ti", "3c", 0, 0.5, 0.5], ["W", "1a", 0, 0, 0], ["N", "1b", 0.5, 0.5, 0.5], ["N", "3d", 0.5, 0, 0]], "relaxed_in": "r²SCAN", "starting_structure": "an ordered model of a disordered alloy, made by putting other elements into a structure from the Materials Project or the Crystallography Open Database and relaxing it with the learned potential PET-OMat"}, "values": {"resistivity_300K_microohm_cm": null}, "ground_state": {"method": "r²SCAN", "program": "dft", "energy_above_hull_meV_per_atom": 138, "magnetic_order": "none"}, "notes_on_the_results": {"notes": ["No value is given. In r²SCAN it has an imaginary harmonic phonon, of 14.6i meV at Γ. The crystal may distort, or be held by its atoms' own motion, or the functional may be wrong. Over the three modes of that frequency, N has 46% of the atoms' mean square displacement, Ti 43% and W 11%. Of the mean square motion between N and its nearest neighbours (Ti and W), nearly all is across the bonds. The run stops at the first phonon past about 2.5i meV, so any that it hadn't reached may be more strongly imaginary. Spin–orbit coupling is left out, which may matter with W."]}, "run_times": {"this_property": ["r²SCAN single point, 2 runs (8 atoms): 4 s (108 k-points) and 6 s (1,024 k-points) on 4 vCPUs (AMD EPYC).", "r²SCAN relaxation (8 atoms, 500 k-points, 4 steps): 6 s on 4 vCPUs (AMD EPYC).", "r²SCAN DFPT electron–phonon coupling with its ground state, Boltzmann resistivity and Eliashberg equations, stopped early after an imaginary phonon (8 atoms, 9×9×9 k-mesh, 3×3×3 q-mesh): 67 s on 60 vCPUs (AMD EPYC).", "Together these used 68 vCPU-minutes."]}}